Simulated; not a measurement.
{"material": "amorphous Al₂O₃", "defect": "Sb in place of Al", "method": "These results are calculated by density functional theory, in the hybrid HSE06 unless a key names another functional. The film is modelled by 6 periodic cells, with no surface, which were chosen from 8 for a low energy and a wide gap. First the learned potential PET-MAD-S 1.6 quenched them from the melt at about 60 K/ps, with springs to keep hot anions from pairing. r²SCAN then aged each by keeping whichever of over 100 local disturbances lowered it, and r²SCAN+rVV10 relaxed it to zero stress. Plain r²SCAN then relaxed its atoms once more. Each site is a random Al atom of a cell. The film only relaxes about the defect, and isn't melted or annealed with it, so an impurity that was there during growth may be bonded otherwise. Our plane-wave PAW DFT code relaxed each charge at fixed volume and spin, first in r²SCAN (500 eV) from distorted starts and from the neighbouring charges' structures, and then in HSE06 (450 eV) from the best of those, at the k-point (¼, ¼, ¼), with Γ too for the band edges. Spin–orbit coupling and zero-point motion are left out. Charged cells have Kumagai and Oba's correction, and vertical levels that of Gake et al., both in our own code, with the film's dielectric constants from perturbation theory in r²SCAN, at Γ in one to three of its cells.", "known_error": "In our tests, mostly on vacancies, H and main-group guests in oxides and nitrides, a site's thermodynamic level in HSE06 moved by 0.05 eV in VASP at the same structures (root mean square), by 0.2 in a cell four times as large, and by 0.2 with 60% more starts, which moved a mean of six sites by 0.1. Most hardly moved, and a few by 1 eV or more. Those starts moved HSE06's vertical levels by 0.4 eV, and formation energies in both HSE06 and r²SCAN by 0.2, apart from two sites in Si₃N₄. Where we compared them, HSE06's gaps of such cells lay from about 1.5 eV under measured ones (SiO₂ and AlN) to about 1 over (Nb₂O₅), so whether a level near an edge is in a real film's gap isn't settled.", "check_against_measurements": "In HSE06, eleven vertical levels in amorphous oxides were 0.9 eV from measured absorption, photoemission and detrapping energies (root mean square), which misses our bar of 0.6, though an absorption also has the attraction that these leave out. The error in a change was 1.2 eV, against 2.1 for predicting none. HSE06's thermodynamic levels in two silicate glasses failed against redox potentials in melts: under 80% of pairs were in order, and changes were worse than predicting none. A melt compensates each charge and these cells don't, and the errors follow the defect's charge, by about 1 eV for each unit.", "definitions": "A level is the Fermi level at which two relaxed charges are equal in energy, whatever barrier lies between them. A vertical level keeps the atoms of its first charge, and has no attraction between electron and hole. Each method's edges are its own highest filled and lowest empty levels of the same cell with nothing added. They can be tail states, and they and the film's own traps can lie on the miscoordinated atoms that a fast quench leaves. U is the level at which a charge gains an electron less that at which it loses one. It is given only at sites where every carrier is on or beside the defect, and the spin on the Sb changes in both steps with no bond between anions made or broken, so its mean needn't be the difference of the mean levels. A carrier counts as spread if under about half of it lies in a sphere of 15 atoms' volume. So small a cell can't hold a shallow, hydrogen-like state. A state with no unpaired electron is spin-restricted. Each method has its own state of each charge, which is the lowest that it found, except that one with a spread carrier has to be 0.7 eV lower to count, and one with a carrier trapped elsewhere 0.5 eV. Charges that weren't tried can be lower, as the film itself can trap further carriers. A bond is any contact within 0.45 Å of the covalent radii's sum that no third atom bridges at over 80°. Formation energies have the Fermi level at the method's own valence edge, and exchange atoms with rhombohedral Sb and fcc Al. They leave out what the glass itself gained, where undoing the defect shows a gain. If the Sb held all the change, its formal valence would be the charge plus 3. An atom's spin or share is that in its Voronoi cell.", "charges_tried": ["+2", "+1", "0", "−1"], "site": "1 of 6", "place_angstrom": [8.29, 2.46, 8.82], "bonds_of_the_Al_that_was_there_in_r2scan": "O at 1.79, O at 1.81, O at 1.89, O at 1.95, O at 1.96 Å", "the_host_cells_atoms_by_number_of_bonds_in_r2scan": {"Al": {"4": 16, "5": 25, "6": 3}, "O": {"3": 57, "4": 9}}, "structure_before_relaxing_made_from_the_r2scan_host": {"lattice_angstrom": [[10.449, 0.259, -0.019], [0.262, 10.756, 0.165], [-0.018, 0.166, 10.526]], "positions_angstrom": {"Al1": [6.58, 10.98, 6.12], "Al2": [1.52, 3.31, 2.31], "Al3": [10.37, 10.93, 10.51], "Al4": [8.77, 9.14, 6.63], "Al5": [0.96, 8.06, 4.69], "Al6": [7.98, 6.15, 5.68], "Al7": [7.41, 5.79, 0.95], "Al8": [1.61, 1.05, 4.25], "Al9": [8.69, 9.91, 3.99], "Al10": [6.87, 8.11, 9.58], "Al11": [3.22, 6.97, 6.41], "Al12": [0.59, 3.12, 9.96], "Al13": [7.49, 10.69, 8.89], "Al14": [1.97, 8.17, 0.34], "Al15": [7.81, 3.78, 6.49], "Al16": [9.69, 1.61, 2.25], "Al17": [3.84, 7.44, 8.91], "Al18": [6.01, 8.2, 6.85], "Al19": [8.77, 5.45, 8.91], "Al20": [4.64, 2.1, 4.0], "Al21": [2.36, 0.94, 8.54], "Al22": [9.95, 7.95, 9.27], "Al23": [9.3, 7.01, 3.03], "Al24": [0.28, 5.63, 0.72], "Al25": [6.92, 1.86, 1.5], "Al26": [3.53, 3.02, 10.41], "Al27": [2.07, 0.73, 1.0], "Al28": [0.48, 2.52, 6.94], "Al29": [1.43, 8.69, 7.69], "Al30": [2.34, 6.33, 3.1], "Al31": [4.79, 7.46, 1.51], "Al32": [3.37, 9.71, 3.6], "Al33": [5.03, 2.28, 7.23], "Al34": [3.55, 10.23, 6.75], "Al35": [7.92, 4.07, 3.42], "Al36": [2.69, 4.0, 5.0], "Al37": [4.94, 5.2, 5.42], "Al38": [5.03, 4.35, 2.28], "Al39": [3.0, 4.25, 7.91], "Al40": [9.11, 1.53, 5.36], "Al41": [6.05, 3.78, 9.64], "Al42": [5.94, 10.16, 3.1], "Al43": [8.3, 9.64, 1.15], "O44": [1.94, 4.58, 3.37], "O45": [7.37, 9.26, 7.85], "O46": [2.87, 2.28, 4.47], "O47": [5.61, 1.81, 5.51], "O48": [8.24, 3.07, 4.85], "O49": [7.26, 5.09, 9.97], "O50": [0.45, 1.38, 5.6], "O51": [5.01, 6.96, 5.99], "O52": [10.07, 8.86, 7.75], "O53": [2.48, 8.13, 3.67], "O54": [6.75, 4.95, 2.36], "O55": [8.8, 0.74, 9.12], "O56": [8.7, 5.3, 7.07], "O57": [3.09, 5.77, 5.11], "O58": [8.58, 5.74, 4.06], "O59": [0.42, 1.44, 0.49], "O60": [3.13, 1.2, 10.1], "O61": [4.38, 0.35, 3.52], "O62": [6.9, 3.4, 7.97], "O63": [2.2, 10.81, 2.81], "O64": [1.96, 10.34, 7.85], "O65": [0.55, 2.14, 3.14], "O66": [9.4, 3.76, 9.33], "O67": [7.03, 10.84, 1.94], "O68": [7.63, 7.79, 6.01], "O69": [8.44, 10.92, 6.26], "O70": [6.68, 4.94, 5.61], "O71": [0.93, 1.95, 8.52], "O72": [2.21, 3.86, 9.5], "O73": [0.57, 3.97, 1.0], "O74": [9.1, 6.2, 1.45], "O75": [1.55, 7.63, 6.25], "O76": [3.39, 8.48, 7.52], "O77": [3.28, 6.01, 8.01], "O78": [5.64, 2.51, 2.51], "O79": [9.16, 0.23, 1.28], "O80": [1.66, 3.81, 6.61], "O81": [7.11, 9.7, 10.31], "O82": [8.29, 7.22, 9.16], "O83": [4.59, 4.06, 4.02], "O84": [6.38, 7.2, 0.72], "O85": [4.09, 6.06, 2.31], "O86": [1.51, 6.75, 1.33], "O87": [4.86, 3.98, 0.5], "O88": [5.26, 9.76, 6.36], "O89": [4.51, 3.19, 8.81], "O90": [9.11, 2.58, 7.05], "O91": [0.46, 6.75, 3.66], "O92": [5.56, 7.6, 8.55], "O93": [9.7, 9.16, 10.57], "O94": [8.35, 2.8, 2.16], "O95": [4.81, 8.87, 2.59], "O96": [3.57, 1.15, 7.28], "O97": [8.56, 8.64, 2.68], "O98": [4.19, 3.9, 6.51], "O99": [6.98, 2.36, 10.28], "O100": [3.71, 7.99, 10.61], "O101": [1.62, 10.07, 10.91], "O102": [6.21, 0.95, 7.76], "O103": [2.65, 10.26, 5.2], "O104": [9.19, 0.72, 3.74], "O105": [2.79, 2.45, 1.48], "O106": [7.01, 10.05, 4.48], "O107": [9.82, 9.03, 5.05], "O108": [10.35, 6.18, 9.54], "O109": [1.44, 7.9, 9.27], "Sb110": [8.29, 2.46, 8.82]}}, "gap_in_hse06_ev": 5.67, "gap_in_r2scan_ev": 4.57, "levels": [{"charges": "+2/+1", "above_valence_edge_in_hse06_ev": 3.17, "below_conduction_edge_in_hse06_ev": 2.5, "above_valence_edge_in_r2scan_ev": 2.24}, {"charges": "+1/0", "above_valence_edge_in_hse06_ev": 2.64, "below_conduction_edge_in_hse06_ev": 3.03, "above_valence_edge_in_r2scan_ev": 1.82}, {"charges": "0/−1", "above_valence_edge_in_hse06_ev": 4.9, "below_conduction_edge_in_hse06_ev": 0.77, "above_valence_edge_in_r2scan_ev": 4.05}, {"charges": "+2/0", "above_valence_edge_in_hse06_ev": 2.91, "below_conduction_edge_in_hse06_ev": 2.76, "above_valence_edge_in_r2scan_ev": 2.03}], "vertical_levels": [{"from_charge": "+2", "to_charge": "+1", "above_valence_edge_in_hse06_ev": 5.02, "below_conduction_edge_in_hse06_ev": 0.65}, {"from_charge": "+1", "to_charge": "+2", "above_valence_edge_in_hse06_ev": 1.06, "below_conduction_edge_in_hse06_ev": 4.62}, {"from_charge": "+1", "to_charge": "0", "above_valence_edge_in_hse06_ev": 4.17, "below_conduction_edge_in_hse06_ev": 1.5}, {"from_charge": "0", "to_charge": "+1", "above_valence_edge_in_hse06_ev": 1.14, "below_conduction_edge_in_hse06_ev": 4.53}, {"from_charge": "−1", "to_charge": "0", "above_valence_edge_in_hse06_ev": 3.16, "below_conduction_edge_in_hse06_ev": 2.51}], "u_by_charge_in_hse06_ev": {"+1": -0.54, "0": 2.26}, "states_in_hse06": [{"charge": "+2", "unpaired_electrons": 0, "lowest_of_the_charges_tried_at_fermi_levels": "below 2.91 eV", "formation_energy_in_r2scan_ev": 2.79, "correction_included_in_hse06_ev": 1.31, "bonds_of_the_added_Sb": "O at 1.93, O at 1.95, O at 1.98, O at 1.98, O at 2.01, O at 2.04 Å", "unpaired_electrons_tried_in_either_method": [0], "starts": {"HSE06": 1, "r²SCAN": 7}, "largest_force_ev_per_angstrom": 0.034, "relaxed_positions_of_atoms_that_moved_over_0.15_angstrom": {"Al1": [6.56, 10.89, 5.79], "Al3": [10.46, 10.85, 10.61], "Al10": [6.82, 7.97, 9.66], "Al13": [7.52, 10.51, 8.89], "Al41": [5.93, 3.97, 9.73], "O62": [6.83, 3.62, 7.91], "O96": [3.69, 1.11, 7.38], "O99": [6.91, 2.54, 10.37], "O102": [6.53, 1.21, 8.12], "O106": [7.04, 10.0, 4.31], "Sb110": [8.09, 2.35, 8.78]}}, {"charge": "+1", "unpaired_electrons": 1, "carriers": "on or beside the defect", "formation_energy_in_r2scan_ev": 5.04, "correction_included_in_hse06_ev": 0.45, "bonds_of_the_added_Sb": "O at 1.98, O at 2.05, O at 2.07, O at 2.08, O at 2.16 Å", "atoms_with_most_spin": [{"atom": "Sb110", "spin": 0.3}, {"atom": "O55", "spin": 0.24, "from_the_added_atom_angstrom": 2.1, "bonds": "Al at 1.83, Al at 1.88, Sb at 2.08 Å"}, {"atom": "O99", "spin": 0.13, "from_the_added_atom_angstrom": 2.2, "bonds": "Al at 1.77, Al at 1.81, Sb at 2.16 Å"}, {"atom": "O66", "spin": 0.12, "from_the_added_atom_angstrom": 2.0, "bonds": "Al at 1.81, Al at 1.86, Sb at 1.98 Å"}], "unpaired_electrons_tried_in_either_method": [1], "starts": {"HSE06": 1, "r²SCAN": 12}, "largest_force_ev_per_angstrom": 0.016, "relaxed_positions_of_atoms_that_moved_over_0.15_angstrom": {"Al10": [6.8, 8.0, 9.68], "O45": [7.35, 9.29, 7.69], "O55": [8.92, 0.38, 9.03], "O66": [9.49, 3.9, 9.31], "O99": [6.79, 2.4, 10.39]}}, {"charge": "0", "unpaired_electrons": 0, "carriers": "on or beside the defect", "lowest_of_the_charges_tried_at_fermi_levels": "above 2.91 eV and below 4.90 eV", "formation_energy_in_r2scan_ev": 6.86, "bonds_of_the_added_Sb": "O at 2.04, O at 2.09, O at 2.16, O at 2.25, O at 2.46 Å", "unpaired_electrons_tried_in_either_method": [0, 2], "starts": {"HSE06": 1, "r²SCAN": 20}, "largest_force_ev_per_angstrom": 0.012, "relaxed_positions_of_atoms_that_moved_over_0.15_angstrom": {"Al25": [6.79, 1.81, 1.58], "O55": [9.0, 0.32, 8.98], "O62": [6.74, 3.44, 7.86], "O66": [9.69, 3.99, 9.11], "O93": [9.76, 9.04, 10.71], "O99": [6.46, 2.29, 10.44], "Sb110": [8.41, 2.4, 8.95]}}, {"charge": "−1", "unpaired_electrons": 1, "carriers": "on or beside the defect", "lowest_of_the_charges_tried_at_fermi_levels": "above 4.90 eV", "formation_energy_in_r2scan_ev": 10.91, "correction_included_in_hse06_ev": 0.0, "bonds_of_the_added_Sb": "O at 2.10, O at 2.13, O at 2.30 Å", "atoms_with_most_spin": [{"atom": "Sb110", "spin": 0.56}], "unpaired_electrons_tried_in_either_method": [1], "starts": {"HSE06": 2, "r²SCAN": 15}, "largest_force_ev_per_angstrom": 0.028, "relaxed_positions_of_atoms_that_moved_over_0.15_angstrom": {"Al3": [10.5, 10.85, 10.61], "Al12": [0.76, 3.14, 9.91], "Al16": [9.5, 1.64, 2.39], "Al19": [8.88, 5.54, 8.82], "Al25": [6.73, 1.85, 1.57], "Al35": [7.7, 4.13, 3.59], "O49": [7.41, 4.92, 9.94], "O55": [8.97, 0.46, 9.12], "O56": [8.53, 5.32, 7.04], "O59": [0.57, 1.38, 0.31], "O62": [6.48, 3.57, 7.71], "O66": [9.87, 4.05, 8.93], "O70": [6.68, 4.89, 5.28], "O71": [1.11, 2.02, 8.44], "O78": [5.45, 2.53, 2.51], "O87": [4.83, 4.11, 0.42], "O93": [9.78, 9.11, 10.71], "O94": [8.14, 2.77, 2.26], "O99": [6.44, 2.27, 10.4], "O101": [1.72, 10.0, 11.03], "Sb110": [8.53, 2.48, 9.46]}}]}